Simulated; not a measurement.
{"formula": "Y2Cu7Al3", "space_group": "P2/m", "property": "optical response and colour of a metal", "method": {"name": "r²SCAN", "program": "dft", "known_error": "In our tests on 21 metals, its reflectance near 633 nm missed the measured one by 4 percentage points in the median, but by 19 to 28 in copper, TiN and AuAl₂, and in an earlier test by 38 in VN."}, "notes": ["The spectrum is that of independent particles, without local fields or spin–orbit coupling. The free electrons' damping isn't calculated, but taken as 0.1 eV. The transitions between bands are smeared by 0.1 eV, and their lifetimes, which would smooth peaks and dips, are left out.", "A reflectance is a flat surface's at normal incidence, and the colour is that of its mirror reflection in daylight. They and ε are means over polarisations. The film is free-standing and has that mean ε, and the sunlight is AM1.5G. The sphere is far smaller than the wavelength, and a value for a range is a mean over photon energy. The dip is the lowest clear local minimum from 390 to 750 nm, and its place is only rough.", "r²SCAN puts the filled d bands of Cu too high, so any transitions from them begin too low, in a true metal by some tenths of an eV.", "The lowest plasmon is taken as the first energy at which ε₁ rises through zero with an ε₂ under 2, or under 5 if that zero is sharp. The strongest peak of energy loss can lie far higher. Over 8 eV ε₁ often grazes zero, so the plasmon can be many eV wide, and another zero could have counted. Its energy hasn't been tested against measurement."], "structure": {"cell": {"a": 5.083, "b": 4.114, "c": 8.817, "beta": 90.95}, "sites": [["Y", "2m", 0.2522, 0, 0.2472], ["Cu", "1b", 0, 0.5, 0], ["Cu", "1e", 0.5, 0.5, 0], ["Cu", "1f", 0, 0.5, 0.5], ["Cu", "2m", 0.2452, 0, 0.5834], ["Cu", "2m", 0.2518, 0, 0.9188], ["Al", "1h", 0.5, 0.5, 0.5], ["Al", "2n", 0.2359, 0.5, 0.756]], "relaxed_in": "r²SCAN", "starting_structure": "a guess, made by putting other elements into another crystal's structure, and relaxing or resizing it with learned potentials"}, "values": {"unscreened_plasma_energy_of_free_electrons_eV": 4.92, "least_unscreened_plasma_energy_over_polarisations_eV": 4.36, "polarisation_of_plasmon_and_onset": "in the direction in which the crystal conducts best", "lowest_plasmon_eV": 13.95, "interband_onset_eV": null, "reflectance_percent": {"450 nm": 37, "550 nm": 49, "633 nm": 64, "650 nm": 67}, "permittivity_at_633_nm": {"ε1": -7.8, "ε2": 8.5}, "dip_in_reflectance": {"wavelength_nm": 470, "reflectance_percent": 37}, "interband_ε2": {"0.5 eV": 114, "0.75 eV": 51, "1 eV": 25, "1.25 eV": 18, "1.5 eV": 14, "2 eV": 7.9, "3 eV": 10, "5 eV": 8.0}, "plasmonic_quality_−ε1/ε2_at_633_nm": 0.93, "colour_CIELAB": {"L*": 76, "a*": 8, "b*": 15, "C*": 17}, "sunlight_absorbed_by_an_opaque_piece_percent": 34, "daylight_through_a_10_nm_film_percent": 46, "width_of_hyperbolic_range_eV": 0.0, "absorption_of_a_small_sphere_in_water_um2_per_um3": {"400 to 700 nm": 25, "700 to 1350 nm": 4.7}, "mean_interband_ε2_from_800_to_2500_nm": 37}, "ground_state": {"method": "r²SCAN", "program": "dft", "energy_above_hull_meV_per_atom": 0, "magnetic_order": "none"}, "notes_on_the_results": {"notes": ["The free electrons' plasma energy is 4.92 eV (5.5 along b, 4.8 along c and 4.4 along a). The plasmon is given for light polarised in the direction in which the crystal conducts best. That polarisation's ε₁ first rises through zero at 2.57 eV, but with an ε₂ of 7.3 that is too damped to count as a plasmon. The lowest zero that is sharp, or has little loss, is the plasmon at 13.95 eV.", "Up to 8 eV, the mean ε₂ of the transitions between bands has a local peak of 12 at 3.6 eV. For light polarised in the direction in which the crystal conducts best, the ε₂ of the transitions between bands is already over 1 at 0.3 eV, the lowest energy that is looked at, so no onset is given. A clear window, in which it stays under 1 just above the plasmon, is looked for only where the plasmon lies under 5 eV.", "At 633 nm, depending on the polarisation, the reflectance runs from 63 to 66%, a contrast of 2 points by the unrounded values.", "Between 0.5 and 5 eV, a small sphere of it in water absorbs with its most prominent peak at 2.36 eV, where its cross-section for each volume is 32 μm² per μm³ and ε is −1.3 + 6.8i for the polarisation that absorbs most. By 5 eV that cross-section has risen further, to 68. The sphere's plasmon needs ε₁ near −3.5 and a small ε₂.", "From 3.35 eV to 3.84 eV, ε₁ is negative for one polarisation and positive for another, and that is the widest of several such stretches. But to count as hyperbolic it has to be larger in size than ε₂ in both, and no such range is 0.05 eV wide. Within that stretch it comes nearest at 3.60 eV, where ε is −2.3 + 13i at 30° from a and 2.0 + 11i along b."]}, "run_times": {"this_property": ["r²SCAN single point with independent-particle optics (12 atoms, 336 k-points, 168-point k-mesh for the optics, 150 bands, k·p interpolation between the k-points): 43 s on 16 vCPUs (AMD EPYC)."]}}